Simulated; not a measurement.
{"formula": "SrPdSb3", "space_group": "Pbcm", "property": "plasma frequency and Fermi velocity", "method": {"name": "r²SCAN+rVV10", "program": "The DFT code and BoltzTraP2 26.3.1", "known_error": "In our tests on 28 metals, its plasma frequencies missed the measured ones by 13% in the median and were mostly too high, most of all in the magnets Fe and FeSn, at 1.7 and 2.6 times the measured."}, "notes": ["The sums over the Fermi surface are at 300 K, without spin–orbit coupling. The plasma frequency is Drude's, unscreened. All electrons are taken to have one mean free path λ, which isn't calculated. Correlations that make electrons heavier are left out."], "caution": "Some of these results are doubtful; see the notes after them.", "values": {"plasma_frequency_eV": 3.83, "rms_fermi_velocity_1e5_m_per_s": 5.79, "resistivity_times_mean_free_path_1e-16_ohm_m2": 22.7, "lowest_plasma_frequency_eV": 1.25, "highest_plasma_frequency_eV": 5.22, "resistivity_times_mean_free_path_along_best_axis_1e-16_ohm_m2": 14.2, "resistivity_times_mean_free_path_along_worst_axis_1e-16_ohm_m2": 126}, "structure": {"cell": {"a": 13.947, "b": 6.185, "c": 6.153}, "sites": [["Sr", "4d", 0.1919, 0.0087, 0.25], ["Pd", "4c", 0.4092, 0.25, 0], ["Sb", "4c", 1.0004, 0.25, 0], ["Sb", "4d", 0.2965, 0.522, 0.25], ["Sb", "4d", 0.439, 0.8867, 0.25]], "relaxed_in": "r²SCAN+rVV10", "starting_structure": "a calculated one from the Alexandria database"}, "ground_state": {"method": "r²SCAN+rVV10", "program": "dft", "energy_above_hull_meV_per_atom": 63, "magnetic_order": "none"}, "notes_on_the_results": {"notes": ["The plasma frequency is 5.22 eV along c, 3.89 along b and 1.25 along a, with a root mean square of 3.83. On their own k-mesh, these sums have 0.44 states per eV and atom at the Fermi level.", "The resistivity times λ is 14.2 × 10⁻¹⁶ Ω m² along c, 18.6 along b and 126 along a, with a harmonic mean of 22.7.", "These figures aren't quite converged: between the two densest k-meshes that were used, the lowest, the middle and the highest plasma frequency differ by 0.01, 0.07 and 0.24 eV, and their root mean square by 3%.", "A check of the slopes at some points suggests that the interpolation makes the plasma frequency about 4% too low."]}, "run_times": {"this_property": ["r²SCAN+rVV10 single point with band energies, 26 runs (20 atoms, 100 k-points): from 35 s (bands at 320 k-points) to 3.3 min (bands at 900 k-points) on 16 vCPUs, summing to 50 min.", "BoltzTraP2, band interpolation and Boltzmann transport, 5 runs (20 atoms): from 4 s (9 bands, 82 irreducible k-points) to 13 s (9 bands, 1,210 irreducible k-points) on 4 vCPUs (Intel Xeon), summing to 36 s.", "BoltzTraP2, band interpolation and Boltzmann transport, 2 runs (20 atoms, 9 bands): 40 s (3,255 irreducible k-points) and 4.7 min (8,998 irreducible k-points) on 32 vCPUs.", "Together these used 16 vCPU-hours."]}}